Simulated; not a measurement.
{"formula": "La2AgAl6Si4", "space_group": "R-3m", "property": "electric field gradients and quadrupole couplings", "method": {"name": "r²SCAN", "program": "dft", "known_error": "In our tests on 74 crystals, 83 quadrupole couplings of various elements lay typically 10% from the measured ones, and within 25% four times in five, though small ones can be far off."}, "notes": ["The gradients are for atoms at rest. Vzz is the tensor's principal value of largest size. A coupling is the size of eQVzz/h, for the isotope's tabulated quadrupole moment Q (Stone, IAEA, INDC(NDS)-0833, 2021). A site's number counts its element's sites in the structure's order."], "caution": "Some of these results are doubtful; see the notes after them.", "values": {"sites": {"La": {"Vzz_1e21_V_per_m2": 0.38, "asymmetry": 0.0, "isotope": "139La", "quadrupole_coupling_size_MHz": 1.91, "highest_NQR_line_MHz": 0.408}, "Ag": {"Vzz_1e21_V_per_m2": 1.67, "asymmetry": 0.0}, "Al1": {"Vzz_1e21_V_per_m2": -0.91, "asymmetry": 0.0, "Vzz_axis": "along c (towards a neighbouring Ag)", "isotope": "27Al", "quadrupole_coupling_size_MHz": 3.23, "highest_NQR_line_MHz": 0.969}, "Al2": {"Vzz_1e21_V_per_m2": -0.4, "asymmetry": 0.0, "Vzz_axis": "along c (towards a neighbouring Si)", "isotope": "27Al", "quadrupole_coupling_size_MHz": 1.42, "highest_NQR_line_MHz": 0.425}, "Al3": {"Vzz_1e21_V_per_m2": 0.72, "asymmetry": 0.0, "Vzz_axis": "along c (towards a neighbouring Si)", "isotope": "27Al", "quadrupole_coupling_size_MHz": 2.54, "highest_NQR_line_MHz": 0.762}, "Si1": {"Vzz_1e21_V_per_m2": -0.98, "asymmetry": 0.0}, "Si2": {"Vzz_1e21_V_per_m2": -1.25, "asymmetry": 0.0}}}, "structure": {"cell": {"a": 4.224, "c": 53.01}, "sites": [["La", "6c", 0, 0, 0.4335], ["Ag", "3a", 0, 0, 0], ["Al", "6c", 0, 0, 0.0495], ["Al", "6c", 0, 0, 0.1844], ["Al", "6c", 0, 0, 0.3178], ["Si", "6c", 0, 0, 0.1367], ["Si", "6c", 0, 0, 0.2694]], "relaxed_in": "r²SCAN", "starting_structure": "a guess, made by putting other elements into a structure that a learned potential had relaxed, and scaling its cell"}, "ground_state": {"method": "r²SCAN", "program": "dft", "energy_above_hull_meV_per_atom": 12, "magnetic_order": "none"}, "notes_on_the_results": {"notes": ["By Löwdin's projections, Al1's p orbital along the axis of Vzz holds 0.79 electrons, and the two across it 0.62 each on average; Al2's p orbital along the axis of Vzz holds 0.66 electrons, and the two across it 0.63 each on average; Al3's p orbital along the axis of Vzz holds 0.65 electrons, and the two across it 0.78 each on average. These counts move charge from anions to cations, so they compare only between sites with like neighbours, and to about 0.03 electron. In our tests an imbalance of under 0.2 electron followed the gradient poorly.", "At La, Ag, Si1 and Si2, a coarser mesh of k-points may change the gradient by up to a quarter, or by 0.04 × 10²¹ V/m² where it is small."]}, "run_times": {"this_property": ["r²SCAN single point with electric field gradients (13 atoms, 675 k-points): 8 s on 16 vCPUs (AMD EPYC).", "r²SCAN single point with electric field gradients (13 atoms, 361 k-points): 21 s on 4 vCPUs (AMD EPYC).", "r²SCAN single point (13 atoms, 361 k-points): 28 s on 4 vCPUs (AMD EPYC).", "Together these used 5.4 vCPU-minutes."]}}